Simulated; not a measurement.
{"formula": "Na3Ce2ZrSe6", "space_group": "C2/m", "property": "electric field gradients and quadrupole couplings", "method": {"name": "r²SCAN+rVV10", "program": "dft", "known_error": "In our tests on 74 crystals, none a known magnet or with a U, 83 quadrupole couplings lay typically 10% from the measured ones, but small ones can be far off, and in four salts with nearly degenerate d orbitals Fe's Mössbauer splittings were mostly 1.6 to 3 times too large."}, "notes": ["The gradients are for atoms at rest. Vzz is the tensor's principal value of largest size. A coupling is the size of eQVzz/h, for the isotope's tabulated quadrupole moment Q (Stone, IAEA, INDC(NDS)-0833, 2021). A site's number counts its element's sites in the structure's order.", "Spin–orbit coupling is left out, which can move the gradients at and beside Ce. In our tests it moved some heavy elements' by next to nothing, and Bi's in Bi₂Se₃ by over half.", "The gradients are those of the magnetic state, whose order, uneven filling of the orbitals or slight distortion can give a site a gradient or an asymmetry that the structure's symmetry forbids. Where it makes a site's atoms differ, the largest is given. An NQR line leaves out the hyperfine field of that order, which would split it.", "The remaining notes are on the crystal's structure and ground state.", "r²SCAN leaves the 4f electron of trivalent Ce at the Fermi level, which can make an insulator a metal. A partly filled 4f shell has several states in r²SCAN, and a calculation can end in one that is up to 0.1 eV per atom above the lowest.", "Beside the open 4f shell of trivalent Ce, Eu or Yb, the gap in r²SCAN+rVV10 usually opens at the 4f levels, and was 4 to 8 times too narrow in our tests on five oxides.", "r²SCAN+rVV10 can choose the wrong magnetic order, or give one to a crystal that really has none."], "structure": {"cell": {"a": 7.276, "b": 12.353, "c": 7.284, "beta": 108.74}, "sites": [["Na", "2a", 0, 0, 0], ["Na", "4g", 0, 0.3318, 0], ["Ce", "4h", 0, 0.1713, 0.5], ["Zr", "2d", 0, 0.5, 0.5], ["Se", "4i", 0.266, 0, 0.7293], ["Se", "8j", 0.24, 0.3435, 0.7397]], "relaxed_in": "r²SCAN+rVV10", "starting_structure": "a calculated one from the Alexandria database"}, "values": {"sites": {"Na1": {"Vzz_1e21_V_per_m2": 0.76, "asymmetry": 0.33, "Vzz_axis": "towards a neighbouring Se", "isotope": "23Na", "quadrupole_coupling_size_MHz": 1.92, "highest_NQR_line_MHz": 0.978}, "Na2": {"Vzz_1e21_V_per_m2": -0.27, "asymmetry": 0.23, "Vzz_axis": "towards a neighbouring Se", "isotope": "23Na", "quadrupole_coupling_size_MHz": 0.69, "highest_NQR_line_MHz": 0.348}, "Ce": {"Vzz_1e21_V_per_m2": null}, "Zr": {"Vzz_1e21_V_per_m2": 4.84, "asymmetry": 0.46, "isotope": "91Zr", "quadrupole_coupling_size_MHz": 20.6, "highest_NQR_line_MHz": 5.95}, "Se1": {"Vzz_1e21_V_per_m2": 3.71, "asymmetry": 0.09}, "Se2": {"Vzz_1e21_V_per_m2": 5.92, "asymmetry": 0.48}}}, "ground_state": {"method": "r²SCAN+rVV10", "program": "dft", "energy_above_hull_meV_per_atom": 38, "magnetic_order": "antiferromagnetic"}, "notes_on_the_results": {"notes": ["In 10²¹ V/m², Vzz comes out as +2.61 (asymmetry 0.31) at Ce. That isn't given as a value, since the f shell may be partly filled, and this calculation can't be relied on for which of its orbitals are filled."]}, "run_times": {"this_property": ["r²SCAN+rVV10 single point with electric field gradients (24 atoms, 144 k-points, spin-polarised): 6.3 min on 16 vCPUs (Intel Xeon)."]}}